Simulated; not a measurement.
{"formula": "PdAu6In", "space_group": "P-6m2", "property": "orbital make-up of the electronic states", "method": {"name": "r²SCAN, with Löwdin's projections of the states", "program": "our DFT code", "known_error": "In our tests on 61 crystals, our DFT code and VASP agreed within 0.05 eV on a centre and 1 point on a share nine times in ten, but another choice of orbitals often changes a share by 10 to 60% of itself, and typically moves a centre by 0.1 eV, or by 0.3 for an early metal's d and 0.7 for a metal's p."}, "notes": ["Our DFT code projects the states on free atoms' orbitals, made orthogonal by Löwdin's method, and our own script averages over energy, so counts and shares are approximate.", "A shell's centre is the mean energy of the middle 80% of its filled states, over all its element's atoms, and its marks are the means around their 10% and 90% points. Its count includes its share of the bonds, so a formally empty shell has one too.", "Energies are from the Fermi level, and states are counted down to −12 eV, or −17 for In 5s and In 5p. A shell may have gaps between its marks, so its centre is a mean and needn't be a level. Weight in a distant band can pull a mark far out, and the centre too.", "Densities of states are of both spins, and are converged to about 5%, except beside narrow peaks and in dips. Those at the Fermi level are averaged over about 0.1 eV, so beside a steep edge they take in its tail.", "These states are calculated without spin–orbit coupling, which would split Au 5d and In 5p."], "caution": "Some of these results are doubtful; see the notes after them.", "values": {"filled_shells": {"Pd 4d": {"electrons_per_atom": 9.5, "centre_eV": -2.06, "lower_mark_eV": -4.8, "upper_mark_eV": -1.0}, "Au 5d": {"electrons_per_atom": 9.7, "centre_eV": -4.46, "lower_mark_eV": -6.2, "upper_mark_eV": -2.4}, "In 5s": {"electrons_per_atom": 1.3, "centre_eV": -6.29, "lower_mark_eV": -9.2, "upper_mark_eV": -0.8}, "In 5p": {"electrons_per_atom": 2.4, "centre_eV": -4.38, "lower_mark_eV": -7.4, "upper_mark_eV": -0.6}}, "states_at_the_fermi_level_per_eV_per_atom": 0.31, "mean_states_per_eV_per_atom_in_ranges_from_the_fermi_level": {"−1.5 to 0 eV": 0.61, "−0.3 to 0 eV": 0.34, "0 to 0.3 eV": 0.33, "0 to 1.5 eV": 0.28}, "shares_at_the_fermi_level_percent": {"Au 5d": 22, "In 5p": 16, "Pd 4d": 15, "In 5s": 6, "the rest": 40}, "states_at_the_fermi_level_per_eV_per_atom_of_its_element": {"Pd 4d": 0.37, "Au 5d": 0.092, "In 5s": 0.15, "In 5p": 0.4}}, "structure": {"cell": {"a": 5.805, "c": 4.811}, "sites": [["Pd", "1a", 0, 0, 0], ["Au", "3j", 0.5009, 0.4991, 0], ["Au", "3k", 0.8353, 0.1647, 0.5], ["In", "1d", "1/3", "2/3", 0.5]], "relaxed_in": "r²SCAN", "starting_structure": "a calculated one from the Alexandria database"}, "ground_state": {"method": "r²SCAN", "program": "our DFT code", "energy_above_hull_meV_per_atom": 40, "magnetic_order": "none"}, "notes_on_the_results": {"notes": ["Within 1.5 eV of the Fermi level the density of states, per eV and atom and averaged over about 0.1 eV, is highest (1.34) at −1.35 eV. It stays above half of that from −2.08 to −1.07 eV, which reaches beyond those 1.5 eV. Within 1.5 eV of the Fermi level it is lowest (0.23) at +0.55 eV.", "The rest of the states lies in shells that aren't named, such as most elements' outer s, or in no orbital, as between the atoms. At the Fermi level it is so large that the named shells are a poor description. Most metals' empty p shells aren't projected on, so their neighbours' counts and shares take in part of that weight.", "The remaining notes are on the crystal's structure and ground state.", "Another structure of this formula, one from Alexandria in space group Amm2, lies 19 meV per atom below the crystal."]}, "run_times": {"this_property": ["Our DFT code, r²SCAN single point with density of states (8 atoms, 392 k-points, 2,366-point k-mesh for the density of states): 2.1 min on 4 vCPUs (Intel Xeon)."]}}